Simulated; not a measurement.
{"step": "chd* → cyclo[CH2CHCHCHCHCH]* + H*", "covered_by": "F*, 12 in the cell, or 10.7 a nm²", "abbreviations": {"chd": "1,3-cyclohexadiene, C6H8"}, "face": "Mo(110)", "about": "Part of a network of reactions for the thermal atomic layer deposition of Mo on itself. The slab was cut from the crystal at rev-vdW-DF2's lattice (a = 3.149 Å), and is 6.7 Å thick, with its lowest 50% of atoms held. In rev-vdW-DF2's tests of this slab with Cl, CO and an adatom, a finer k-mesh than the energies' moved an energy of adsorption by up to 0.03 eV (1.5%), a wider cell (where the site was the same) by 0.02 eV (0.8%), and more held layers by 0.02 eV (0.9%), where the percentages are of those energies' mean size. ", "method": "Plane-wave PAW DFT in our DFT code. rev-vdW-DF2 made the structures and vibrations, from starts that learned potentials proposed, and r²SCAN+rVV10, optB88-vdW and RPBE are single points on those structures. optB88-vdW is close kin to rev-vdW-DF2, so their agreement shows little. RPBE has no dispersion, so it binds large fragments too weakly, to the slab and to each other. A star marks what is adsorbed. Energies are electronic, with no zero-point energy unless they say so. PET-MAD ran with D3 dispersion. The slab is Mo64, with its lowest 32 atoms held, in a cell of 1.12 nm² by 25 Å, with a dipole correction. Its k-mesh is 2×2 shifted for structures and 3×3 for energies, which are extrapolated from a Gaussian smearing of 0.2 eV. Each energy had a search for lower electronic states. rev-vdW-DF2's also tested for a magnet, and the other methods have spin only where it found one. In a bond or a structure the slab's atoms are marked (s) and the layer's (l), and z is from the slab's highest atom under the layer alone. Atoms count as bonded within 1.22 times the sum of their covalent radii plus 0.1 Å, and hollows of different stacking aren't told apart. Wavenumbers are with the slab held still, so by the reduced mass the stretch of a bond to one of its atoms is too low, by up to about half where that atom is much the lighter. The layer is held still too, so the stretch of a heavy atom's bond to one of its light atoms can be several times too low. The layer's copies are spectators, and whatever the equation names is added to them. Every structure has that same count, which stay whole on the slab but are arranged anew, and its energy is taken against the layer alone, as its own search arranged it, which needn't be the lowest way. What is added can squeeze the spectators into the rest of a small cell, which can cost more than on a wide face at this coverage. Only a metal atom that is added, bare or in a complex, may bond to spectators, and not if one of its ligands is their like. Any other bond to one counts as another species, and so as another step. Whether such a layer would form, or last at a process's temperature, isn't tested here. Each reactant and product is at its lowest found, in a cell of its own with the whole layer.", "the_layer_alone_in_rev-vdW-DF2": {"copies_by_their_bonds": {"F to 3 Mo": 8, "F to 2 Mo": 4}}, "search": "The learned potential PET-MAD began 18 scans and 40 guesses with the bonds half made, tried tops in 64 further arrangements of the spectators, and refined the lowest. DFT tried 3 of its lowest paths, and a lower one may exist. Moves between sites, of the spectators too, are taken to be faster than the step.", "known_errors": ["Against 15 barriers of small molecules on Ru, Rh, Ir and NiAl, derived from measurements (three are those of functionals that match molecular beams, one of them RPBE), the mean absolute error was 0.41 eV (46% of the mean size) in rev-vdW-DF2, 0.50 (55%) in r²SCAN+rVV10, 0.35 (39%) in optB88-vdW and 0.16 (18%) in RPBE. On average rev-vdW-DF2 put the 7 from the gas 0.56 eV (77%) too low, the 5 splittings on the surface 0.29 eV (31%) too low and the 3 recombinations 0.28 eV (22%) too high. In rev-vdW-DF2, 29 differences between them of over 0.2 eV (0.87 on average) were 58% off, and 86% had the right sign. So rev-vdW-DF2 missed our pass mark (0.2 eV and 25%, with differences under 50% off and 85% right in sign). RPBE met it. Trends between faces are barely tested. No measured case had a halogen, a precursor or a large ligand, or was on Mo or a silicide.", "That check is of clean faces. Among spectators only two values were checked, water's binding among O on Ru and CO's barrier to burning among O on Rh (with 0.44 of a layer, against the measured 0.5), and the mean absolute error was 0.18 eV (20% of the mean size) in rev-vdW-DF2, 0.33 (37%) in r²SCAN+rVV10, 0.18 (21%) in optB88-vdW and 0.27 (30%) in RPBE. These are too few for a pass.", "A lower arrangement may exist. A fragment that is no step's reactant has seldom had such a start.", "Of 161 random states and tops on covered faces, a search twice as long from another seed found one lower by over 0.1 eV for 29 (18%), by 1.12 eV at most, and only a higher one for 25. It found one for 1 of the 2 that had none.", "In 14 random cases with no spin in the narrower cells, VASP's r²SCAN+rVV10 gave the saddles' heights over their two ends within 0.008 eV of this program's on average (1.0% of their mean size), and 0.04 eV at worst."], "outcome": "The top is a saddle that was converged on DFT's forces, with a negative curvature along its mode. DFT relaxations from its two sides gave the structures before and after it. Those could stop at 0.05 eV/Å, so either may be a shelf and no true minimum.", "top_above_the_reactants_eV": {"covered": {"rev-vdW-DF2": 0.24, "r²SCAN+rVV10": 0.24, "optB88-vdW": 0.28, "RPBE": 0.31, "range": "0.07 eV, 26% of their mean size (0.04 eV without RPBE)"}, "clean": {"rev-vdW-DF2": 0.24, "r²SCAN+rVV10": 0.27, "optB88-vdW": 0.27, "RPBE": 0.29}}, "top_above_the_free_molecule_eV": {"covered": {"rev-vdW-DF2": -1.98, "r²SCAN+rVV10": -2.32, "optB88-vdW": -1.77, "signs": "differ, but only by RPBE's"}, "clean": {"rev-vdW-DF2": -2.43, "r²SCAN+rVV10": -2.77, "optB88-vdW": -2.18, "RPBE": -0.71}}, "rise_of_the_top_from_the_clean_face_eV": {"optB88-vdW": 0.4, "signs": "agree"}, "rates": {"about": "By transition-state theory, at kT/h over the highest in free energy of the top and the two sides, with no tunnelling, diffusion or count of equivalent paths. Where two fragments meet, a constant is per site, and is to be multiplied by both coverages. The adsorbate's atoms vibrate harmonically on a rigid slab, with imaginary modes and those under 50 cm⁻¹ raised to that, which understates the entropy of what is loosely bound. They leave out the layer's own vibrations and the entropy of its arrangements. The products apart have no energy here, so no rise to them is counted.", "°C": [200, 300, 400], "forward": {"rev-vdW-DF2_zero_point_change_to_the_top_eV": -0.12, "rev-vdW-DF2_prefactor_over_the_top_at_300_°C_per_s": "1.0e+13", "log10_rate_constant_per_s": {"rev-vdW-DF2": [11.7, 12.0, 12.2], "r²SCAN+rVV10": [11.7, 12.0, 12.2], "optB88-vdW": [11.3, 11.6, 11.9], "RPBE": [10.9, 11.3, 11.6], "range": [0.8, 0.7, 0.6], "range_without_RPBE": [0.4, 0.4, 0.3]}}, "from_the_gas": {"about": "Of an ideal gas that is trapped at every collision, and then either leaves or takes this step, on 15 sites a nm². It assumes a free way to where the path begins, which may be a ready hole in the layer, so the real chance may be orders of magnitude lower.", "collisions_per_site_and_s_at_10_Pa": [9000.0, 8200.0, 7600.0], "log10_chance_per_collision_if_the_way_in_is_free": {"rev-vdW-DF2": [0.0, 0.0, 0.0], "r²SCAN+rVV10": [0.0, 0.0, 0.0], "optB88-vdW": [0.0, 0.0, 0.0], "RPBE": [-5.9, -5.9, -5.8], "range": [5.9, 5.9, 5.8], "range_without_RPBE": [0.0, 0.0, 0.0]}}}, "in_rev-vdW-DF2": {"apart": {"chd*": "C to 2 Mo (×3); C to 1 Mo (×2); H to 1 Mo", "H*": "H to 3 Mo"}, "along_the_path": {"before": {"eV_against_the_top_on_the_structures_mesh": -0.23, "parting_C10–H12_Å": 1.18, "bonded": "C to 2 Mo (×4); C to 1 Mo; H to 1 Mo"}, "top": {"eV_against_the_top_on_the_structures_mesh": 0.0, "parting_C10–H12_Å": 1.59, "bonded": "C to 2 Mo (×2); C to 1 Mo (×3); H to 1 Mo"}, "after": {"eV_against_the_top_on_the_structures_mesh": -0.18, "parting_C10–H12_Å": 2.19, "bonded": "C to 2 Mo (×2); C to 1 Mo (×3); H to 3 Mo"}}, "at_the_top": {"bonds_to_the_slab_Å": {"C1–Mo(s)": [2.39, 2.6], "C3–Mo(s)": [2.29], "C5–Mo(s)": [2.33], "C10–Mo(s)": [2.33], "H12–Mo(s)": [1.79], "C13–Mo(s)": [2.36, 2.46]}, "own_bonds_Å": {"C1–C3": 1.46, "C3–C5": 1.49, "C5–C7": 1.52, "C7–C10": 1.5, "C1–C13": 1.48, "C10–C13": 1.48}, "bader_charge_e": -0.79, "bader_charges_e": {"C1": -0.21, "C3": -0.23, "C5": -0.28, "C7": 0.06, "C10": -0.12, "C13": -0.28}, "work_function_eV": {"the_layer_alone": 5.59, "with_it": 5.01}, "wavenumbers_cm-1": "817i 136 170 210 262 287 310 382 471 502 515 570 605 781 797 819 851 903 920 941 973 1017 1052 1084 1101 1140 1166 1201 1282 1307 1324 1325 1342 1433 1773 2862 2995 3020 3034 3037 3045 3080", "to_the_nearest_spectators_Å": ["H4–F(l) 2.14", "H6–F(l) 2.19", "H9–F(l) 2.23"], "structure_Å": "C1 0.00 0.00 2.08; H2 -0.91 -0.07 2.69; C3 0.72 1.27 2.03; H4 0.23 2.13 2.49; C5 2.20 1.25 2.04; H6 2.59 2.21 2.40; C7 2.77 0.07 2.81; H8 2.47 0.17 3.88; H9 3.87 0.06 2.81; C10 2.23 -1.23 2.29; H11 2.54 -2.12 2.84; H12 3.37 -1.60 1.25; C13 0.79 -1.25 1.96; H14 0.28 -2.15 2.31; Mo(s) -0.47 -1.04 -0.02; Mo(s) -1.26 1.25 0.18; Mo(s) 1.42 1.37 -0.15; Mo(s) 2.21 -1.19 -0.04; F(l) -1.07 3.47 1.45; F(l) 1.70 4.04 1.58; F(l) 5.49 1.07 1.64"}}, "doubts": ["The barrier to getting through the layer from the gas has no estimate here, and may be what limits this step."], "run_times": ["a search for a fragment's layers with the learned potential PET-MAD (90 atoms): 5,253 s on 16 vCPUs (AMD EPYC).", "anneals by molecular dynamics, and relaxations with a learned potential, and not DFT (76 atoms): 202 s on one shared H100.", "relaxations with a learned potential, and not DFT (76 atoms): 2 s on one shared H100.", "rev-vdW-DF2 relaxation of a slab in our DFT code, 5 runs (76 atoms): 44 to 125 s each on 16 vCPUs (AMD EPYC, Intel Xeon).", "rev-vdW-DF2 single point on a slab in our DFT code, with a search for lower electronic states, 4 runs (76 to 90 atoms): 30 to 724 s each on 16 vCPUs (AMD EPYC, Intel Xeon).", "a search for a fragment's poses with the learned potential PET-MAD (78 atoms): 209 s on 16 vCPUs (AMD EPYC).", "a search for a step's saddles with the learned potential PET-MAD, 2 runs (78 to 90 atoms): 297 to 1,017 s each on 16 vCPUs (AMD EPYC, Intel Xeon).", "a search for a fragment's poses among spectators with the learned potential PET-MAD (90 atoms): 542 s on 16 vCPUs (Intel Xeon).", "rev-vdW-DF2 search for a saddle and its ends in our DFT code, with the learned potential PET-MAD choosing the steps (90 atoms): 967 s on 16 vCPUs (Intel Xeon).", "r²SCAN+rVV10 single point on a slab in our DFT code, with a search for lower electronic states, 2 runs (76 to 90 atoms): 131 to 159 s each on 16 vCPUs (AMD EPYC).", "optB88-vdW single point on a slab in our DFT code, with a search for lower electronic states, 2 runs (76 to 90 atoms): 52 to 104 s each on 16 vCPUs (AMD EPYC, Intel Xeon).", "RPBE single point on a slab in our DFT code, with a search for lower electronic states, 2 runs (76 to 90 atoms): 64 to 183 s each on 16 vCPUs (AMD EPYC, Intel Xeon).", "rev-vdW-DF2 force constants of an adsorbate by finite differences in our DFT code, 3 runs (90 atoms): 477 to 763 s each on 16 vCPUs (AMD EPYC, Intel Xeon)."]}